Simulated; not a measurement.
{"formula": "SbF4", "space_group": "P2_1/c", "property": "dielectric response", "method": {"name": "r²SCAN perturbation theory for the field, and r²SCAN+rVV10 finite displacements for the vibrations, at 0 K", "program": "dft", "known_error": "In our tests against measurements, in r²SCAN, electronic permittivities of main-group and closed-shell compounds were typically 4% too high (65 crystals), and static ones under 20 were 4% off (85, mostly measured at room temperature)."}, "notes": ["The indices and the reflectance, at normal incidence, hold well below the gap and above the vibrations, and the polarisability is by Clausius and Mossotti's relation. A single permittivity is a mean over directions, and the single index and the reflectance follow from the mean electronic permittivity. The principal indices are listed lowest first, and the birefringence is their spread.", "Tensors have x along a and y in the plane of a and b, and a Born tensor is that of the atom at its site's listed position, with a row for each direction of the field. An element's sites are numbered in the structure's order.", "The listed frequencies are harmonic, at Γ and transverse, with each degenerate set given once. Stability away from Γ wasn't calculated.", "The values leave out spin–orbit coupling.", "The remaining notes are on the crystal's structure and ground state.", "The gap of a halide in r²SCAN+rVV10 is typically 25 to 35% too narrow, by our tests."], "structure": {"cell": {"a": 9.214, "b": 11.864, "c": 11.575, "beta": 107.39}, "sites": [["Sb", "4e", 0.1013, 0.1522, 0.3493], ["Sb", "4e", 0.2558, 0.0737, 0.0575], ["Sb", "4e", 0.2773, 0.6628, 0.9589], ["Sb", "4e", 0.304, 0.0956, 0.7087], ["F", "4e", 0.1075, 0.1744, 0.9558], ["F", "4e", 0.1297, 0.6922, 0.0376], ["F", "4e", 0.142, 0.5515, 0.4878], ["F", "4e", 0.1437, 0.0789, 0.174], ["F", "4e", 0.1477, 0.2015, 0.742], ["F", "4e", 0.1469, 0.5391, 0.8735], ["F", "4e", 0.1526, 0.1101, 0.5417], ["F", "4e", 0.1748, 0.7546, 0.8272], ["F", "4e", 0.173, 0.5219, 0.2307], ["F", "4e", 0.3167, 0.158, 0.3991], ["F", "4e", 0.3585, 0.0757, 0.9376], ["F", "4e", 0.3654, 0.5564, 0.0863], ["F", "4e", 0.3599, 0.2058, 0.1292], ["F", "4e", 0.4006, 0.7208, 0.5431], ["F", "4e", 0.4095, 0.5108, 0.6644], ["F", "4e", 0.4192, 0.6188, 0.8807]], "relaxed_in": "r²SCAN+rVV10", "starting_structure": "a measured one from the Crystallography Open Database"}, "values": {"static_permittivity": 15.2, "electronic_permittivity": 2.42, "ionic_permittivity": 12.8, "refractive_index": 1.56, "principal_refractive_indices": [1.506, 1.57, 1.591], "birefringence": 0.085, "reflectance_below_the_gap": 0.047, "electronic_polarisability_Å3_per_formula_unit": 5.79, "static_permittivity_tensor": [[7.12, 0, -7.38], [0, 13.2, 0], [-7.38, 0, 25.4]], "electronic_permittivity_tensor": [[2.3, 0, -0.09], [0, 2.46, 0], [-0.09, 0, 2.5]], "born_charges_e": [{"site": "Sb1", "mean": 4.27, "tensor": [[3.47, 0.25, -0.55], [0.28, 4.54, -0.4], [-0.6, -0.41, 4.79]]}, {"site": "Sb2", "mean": 4.39, "tensor": [[4.01, -0.13, -0.25], [-0.27, 4.42, -0.18], [-0.51, -0.17, 4.75]]}, {"site": "Sb3", "mean": 4.33, "tensor": [[4.26, 0.01, -0.05], [0.19, 4.64, -0.06], [0.14, -0.13, 4.08]]}, {"site": "Sb4", "mean": 3.89, "tensor": [[3.52, -0.2, -0.3], [-0.58, 3.84, 0.03], [-0.22, 0.23, 4.3]]}, {"site": "F1", "mean": -1.12, "tensor": [[-0.63, 0.07, -0.03], [0.24, -1.58, 0.69], [-0.16, 0.71, -1.14]]}, {"site": "F2", "mean": -0.96, "tensor": [[-1.38, 0.06, 0.41], [0.13, -0.7, -0.05], [0.34, -0.01, -0.79]]}, {"site": "F3", "mean": -0.85, "tensor": [[-0.75, 0.2, -0.09], [0.18, -1.02, 0.17], [-0.06, 0.18, -0.77]]}, {"site": "F4", "mean": -1.21, "tensor": [[-1.17, 0.16, 0.76], [0.18, -0.67, -0.26], [0.99, -0.31, -1.79]]}, {"site": "F5", "mean": -1.39, "tensor": [[-1.36, 0.89, 0.41], [1.31, -1.85, -0.65], [0.82, -0.91, -0.96]]}, {"site": "F6", "mean": -1.19, "tensor": [[-0.69, -0.26, -0.12], [-0.55, -2.14, -0.53], [-0.18, -0.39, -0.74]]}, {"site": "F7", "mean": -1.37, "tensor": [[-0.53, -0.01, -0.03], [0.12, -0.57, 0.44], [-0.63, 0.35, -3.02]]}, {"site": "F8", "mean": -0.97, "tensor": [[-0.8, 0.19, -0.29], [0.19, -0.99, 0.46], [-0.29, 0.38, -1.13]]}, {"site": "F9", "mean": -1.04, "tensor": [[-1.26, 0.7, 0], [0.94, -1.28, 0.05], [0.1, -0.04, -0.59]]}, {"site": "F10", "mean": -0.85, "tensor": [[-1.32, -0.05, -0.23], [-0.06, -0.55, 0.05], [-0.18, 0.06, -0.68]]}, {"site": "F11", "mean": -1.08, "tensor": [[-0.88, 0, 0.43], [0.05, -0.62, 0.02], [0.61, 0.1, -1.76]]}, {"site": "F12", "mean": -1.11, "tensor": [[-0.69, -0.22, 0.18], [-0.13, -1.39, 0.75], [0.05, 0.73, -1.24]]}, {"site": "F13", "mean": -0.97, "tensor": [[-0.61, 0.07, 0.03], [-0.05, -1.49, -0.37], [0.01, -0.35, -0.81]]}, {"site": "F14", "mean": -0.87, "tensor": [[-0.83, 0.24, -0.19], [0.2, -1.02, 0.23], [-0.15, 0.19, -0.76]]}, {"site": "F15", "mean": -0.99, "tensor": [[-1.04, -0.33, -0.39], [-0.45, -0.91, -0.38], [-0.33, -0.28, -1.0]]}, {"site": "F16", "mean": -0.91, "tensor": [[-1.32, 0.16, 0.32], [0.01, -0.66, -0.03], [0.27, -0.07, -0.75]]}], "infrared_active_frequencies_cm-1": [34, 40, 43, 46, 47, 53, 57, 59, 60, 64, 68, 70, 74, 74, 74, 79, 81, 86, 87, 88, 92, 96, 98, 100, 102, 108, 109, 111, 112, 115, 116, 126, 131, 137, 139, 146, 146, 150, 153, 171, 174, 176, 177, 178, 181, 185, 187, 189, 197, 198, 205, 205, 213, 214, 220, 225, 229, 242, 255, 257, 258, 259, 262, 263, 265, 269, 270, 274, 276, 280, 281, 282, 283, 286, 286, 289, 290, 291, 294, 294, 296, 306, 307, 317, 325, 357, 402, 432, 440, 469, 494, 500, 524, 529, 539, 552, 557, 585, 586, 599, 607, 610, 612, 616, 623, 631, 636, 647, 648, 659, 662, 668, 670, 679, 687, 697, 698], "permittivity_that_each_adds": [0.33, 1.5, 0.04, 0.01, 2.25, 0.24, 0.22, 0.23, 0.01, 0.77, 0.24, 0.64, 0.88, 0.28, 0.17, 0.22, 0.07, 0.33, 0.0, 0.16, 0.42, 0.0, 0.12, 0.01, 0.24, 0.01, 0.25, 0.02, 0.08, 0.02, 0.31, 0.12, 0.0, 0.26, 0.11, 0.0, 0.06, 0.4, 0.31, 0.01, 0.01, 0.02, 0.0, 0.0, 0.02, 0.0, 0.02, 0.0, 0.0, 0.01, 0.0, 0.06, 0.01, 0.0, 0.0, 0.0, 0.09, 0.01, 0.03, 0.02, 0.02, 0.01, 0.07, 0.0, 0.02, 0.0, 0.01, 0.0, 0.12, 0.01, 0.0, 0.01, 0.0, 0.0, 0.0, 0.01, 0.03, 0.01, 0.0, 0.03, 0.0, 0.0, 0.01, 0.0, 0.0, 0.21, 0.15, 0.0, 0.02, 0.03, 0.01, 0.04, 0.01, 0.0, 0.02, 0.0, 0.01, 0.04, 0.05, 0.03, 0.0, 0.01, 0.01, 0.01, 0.06, 0.01, 0.0, 0.01, 0.02, 0.01, 0.0, 0.0, 0.02, 0.02, 0.01, 0.0, 0.0], "other_optical_frequencies_cm-1": [28, 35, 39, 41, 42, 47, 49, 52, 55, 56, 59, 64, 64, 67, 71, 71, 75, 77, 80, 81, 83, 87, 88, 90, 94, 94, 97, 103, 104, 108, 109, 115, 118, 119, 127, 129, 137, 138, 142, 144, 151, 156, 166, 173, 176, 181, 181, 185, 186, 191, 195, 195, 197, 204, 205, 213, 216, 224, 228, 234, 247, 254, 259, 262, 263, 264, 267, 267, 271, 272, 277, 278, 279, 281, 284, 285, 288, 290, 292, 294, 294, 295, 301, 301, 307, 313, 323, 333, 357, 423, 428, 443, 470, 482, 495, 526, 529, 531, 536, 542, 583, 588, 599, 608, 612, 615, 620, 621, 625, 636, 647, 648, 659, 662, 668, 675, 680, 681, 695, 701], "highest_polar_longitudinal_frequency_cm-1": 706}, "ground_state": {"method": "r²SCAN+rVV10", "program": "dft", "energy_above_hull_meV_per_atom": 0, "magnetic_order": "none"}, "notes_on_the_results": {"notes": ["Of the 12.8 that the ions add to the mean permittivity, 2.25 comes from the vibration at 47 cm⁻¹ (kinetic energy 57% Sb and 43% F) and 1.50 from that at 40 cm⁻¹ (51% Sb and 49% F). The lowest vibration that adds 0.1 or more is at 34 cm⁻¹ (52% F and 48% Sb), and adds 0.33. The polar vibrations' mean frequency, weighted by what each adds and taken over inverse squares, is 61 cm⁻¹.", "The lowest optical vibration's kinetic energy is 55% Sb and 45% F, and the highest one's 79% F and 21% Sb.", "The structure's symmetry forbids piezoelectricity."]}, "run_times": {"this_property": ["r²SCAN+rVV10 finite-difference Γ-point phonons with their ground state (80 atoms, 12 k-points): 58 min on 16 vCPUs (Intel Xeon).", "r²SCAN DFPT permittivity and Born charges with their ground state (80 atoms, 12 k-points, further k-points of its own for the field's response): 2.2 min on 16 vCPUs (Intel Xeon).", "Together these used 16 vCPU-hours."]}}